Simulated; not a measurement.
{"formula": "Ca6TeSe5", "space_group": "C2/m", "property": "infrared spectrum", "method": {"name": "r²SCAN+rVV10, from the harmonic vibrations at Γ and the Born charges, with the response to a field in r²SCAN", "program": "dft", "known_error": "In our tests of r²SCAN on 200 measured infrared and Raman lines of 41 crystals, half of the frequencies were within 1.6% and nine in ten within 7%, soft ones worst, but no intensity was compared with a measurement."}, "notes": ["By symmetry, the optical modes are 7Ag + 8Bg, seen in Raman spectra alone; and 7Au + 11Bu, seen in infrared spectra alone.", "Only a few kinds of bond are examined in naming a mode's motion, so it may also stretch others.", "The lines are at their harmonic, transverse frequencies. Stability away from Γ wasn't calculated. Intensities are areas, averaged over directions and for a mole of the formula as it's written. A relative one has the largest as 100, and is null where symmetry forbids the line. Brackets give the direction of the field that is absorbed. Only the main shares of the kinetic energy are given.", "The values leave out spin–orbit coupling.", "The remaining notes are on the crystal's structure and ground state.", "The gap in r²SCAN+rVV10 is typically 20 to 30% too narrow, by our tests.", "With spin–orbit coupling a gap in r²SCAN+rVV10 is usually too narrow, so it needn't be nearer the real one than the gap without."], "caution": "Some of these results are doubtful; see the notes after them.", "values": {"infrared_active_lines": 18, "strongest_line_cm-1": 178, "its_intensity_km_per_mol": 866, "total_intensity_km_per_mol": 3536, "highest_polar_longitudinal_frequency_cm-1": 264, "lines": [{"frequency_cm-1": 95, "symmetry": "Bu (⊥ b)", "relative_intensity": 0, "raman_active": false, "kinetic_energy": "Te 59%, Ca 21%, Se 20%"}, {"frequency_cm-1": 98, "symmetry": "Bu (⊥ b)", "relative_intensity": 0, "raman_active": false, "kinetic_energy": "Te 53%, Se 25%, Ca 22%"}, {"frequency_cm-1": 102, "symmetry": "Au (∥ b)", "relative_intensity": 0, "raman_active": false, "kinetic_energy": "Te 55%, Se 27%, Ca 19%"}, {"frequency_cm-1": 111, "symmetry": "Bg", "relative_intensity": null, "raman_active": true, "kinetic_energy": "Se 78%, Ca 22%"}, {"frequency_cm-1": 111, "symmetry": "Bu (⊥ b)", "relative_intensity": 0, "raman_active": false, "kinetic_energy": "Se 84%, Ca 16%"}, {"frequency_cm-1": 114, "symmetry": "Bg", "relative_intensity": null, "raman_active": true, "kinetic_energy": "Se 81%, Ca 19%"}, {"frequency_cm-1": 117, "symmetry": "Ag", "relative_intensity": null, "raman_active": true, "kinetic_energy": "Se 75%, Ca 25%"}, {"frequency_cm-1": 117, "symmetry": "Bg", "relative_intensity": null, "raman_active": true, "kinetic_energy": "Se 83%, Ca 17%"}, {"frequency_cm-1": 119, "symmetry": "Au (∥ b)", "relative_intensity": 0, "raman_active": false, "kinetic_energy": "Se 94%"}, {"frequency_cm-1": 119, "symmetry": "Bu (⊥ b)", "relative_intensity": 0, "raman_active": false, "kinetic_energy": "Se 90%"}, {"frequency_cm-1": 134, "symmetry": "Bg", "relative_intensity": null, "raman_active": true, "kinetic_energy": "Se 86%"}, {"frequency_cm-1": 135, "symmetry": "Bu (⊥ b)", "relative_intensity": 2, "raman_active": false, "kinetic_energy": "Se 75%, Te 18%"}, {"frequency_cm-1": 136, "symmetry": "Au (∥ b)", "relative_intensity": 1, "raman_active": false, "kinetic_energy": "Se 77%, Te 17%"}, {"frequency_cm-1": 142, "symmetry": "Ag", "relative_intensity": null, "raman_active": true, "kinetic_energy": "Se 93%"}, {"frequency_cm-1": 147, "symmetry": "Bg", "relative_intensity": null, "raman_active": true, "kinetic_energy": "Ca 93%", "motion": "stretches Ca–Se"}, {"frequency_cm-1": 149, "symmetry": "Ag", "relative_intensity": null, "raman_active": true, "kinetic_energy": "Ca 94%", "motion": "stretches Ca–Se"}, {"frequency_cm-1": 154, "symmetry": "Bu (⊥ b)", "relative_intensity": 0, "raman_active": false, "kinetic_energy": "Se 59%, Ca 37%"}, {"frequency_cm-1": 157, "symmetry": "Bu (⊥ b)", "relative_intensity": 2, "raman_active": false, "kinetic_energy": "Ca 48%, Se 42%"}, {"frequency_cm-1": 161, "symmetry": "Au (∥ b)", "relative_intensity": 18, "raman_active": false, "kinetic_energy": "Ca 79%, Se 19%", "motion": "stretches Ca–Se"}, {"frequency_cm-1": 170, "symmetry": "Bu (⊥ b)", "relative_intensity": 92, "raman_active": false, "kinetic_energy": "Ca 64%, Se 36%", "motion": "stretches Ca–Se"}, {"frequency_cm-1": 171, "symmetry": "Bg", "relative_intensity": null, "raman_active": true, "kinetic_energy": "Ca 78%, Se 22%", "motion": "stretches Ca–Se"}, {"frequency_cm-1": 171, "symmetry": "Bu (⊥ b)", "relative_intensity": 95, "raman_active": false, "kinetic_energy": "Ca 64%, Se 36%", "motion": "stretches Ca–Se"}, {"frequency_cm-1": 177, "symmetry": "Ag", "relative_intensity": null, "raman_active": true, "kinetic_energy": "Ca 83%, Se 17%", "motion": "stretches Ca–Se"}, {"frequency_cm-1": 178, "symmetry": "Au (∥ b)", "relative_intensity": 100, "raman_active": false, "kinetic_energy": "Ca 73%, Se 26%", "motion": "stretches Ca–Se"}, {"frequency_cm-1": 182, "symmetry": "Bg", "relative_intensity": null, "raman_active": true, "kinetic_energy": "Ca 76%, Se 24%", "motion": "stretches Ca–Se"}, {"frequency_cm-1": 193, "symmetry": "Bg", "relative_intensity": null, "raman_active": true, "kinetic_energy": "Ca 80%, Se 20%", "motion": "stretches Ca–Se"}, {"frequency_cm-1": 202, "symmetry": "Bu (⊥ b)", "relative_intensity": 47, "raman_active": false, "kinetic_energy": "Ca 77%", "motion": "stretches Ca–Te and Ca–Se"}, {"frequency_cm-1": 202, "symmetry": "Au (∥ b)", "relative_intensity": 0, "raman_active": false, "kinetic_energy": "Ca 98%", "motion": "stretches Ca–Se"}, {"frequency_cm-1": 206, "symmetry": "Ag", "relative_intensity": null, "raman_active": true, "kinetic_energy": "Ca 96%", "motion": "stretches Ca–Se"}, {"frequency_cm-1": 211, "symmetry": "Ag", "relative_intensity": null, "raman_active": true, "kinetic_energy": "Ca 96%"}, {"frequency_cm-1": 214, "symmetry": "Bu (⊥ b)", "relative_intensity": 33, "raman_active": false, "kinetic_energy": "Ca 74%, Se 18%", "motion": "stretches Ca–Se and Ca–Te"}, {"frequency_cm-1": 221, "symmetry": "Au (∥ b)", "relative_intensity": 17, "raman_active": false, "kinetic_energy": "Ca 90%", "motion": "stretches Ca–Te and Ca–Se"}, {"frequency_cm-1": 256, "symmetry": "Ag", "relative_intensity": null, "raman_active": true, "kinetic_energy": "Ca 100%"}]}, "structure": {"cell": {"a": 7.333, "b": 12.696, "c": 7.328, "beta": 109.5}, "sites": [["Ca", "4i", 0.2591, 0, 0.7443], ["Ca", "8j", 0.2427, 0.3277, 0.7452], ["Te", "2a", 0, 0, 0], ["Se", "2d", 0, 0.5, 0.5], ["Se", "4g", 0, 0.3334, 0], ["Se", "4h", 0, 0.1649, 0.5]], "relaxed_in": "r²SCAN+rVV10", "starting_structure": "a calculated one from the Alexandria database"}, "ground_state": {"method": "r²SCAN+rVV10", "program": "dft", "energy_above_hull_meV_per_atom": 16, "magnetic_order": "none"}, "notes_on_the_results": {"notes": ["The second strongest line, at 171 cm⁻¹, is 95% as strong as the strongest, so a small error could make them change places.", "The Born charges, as means over directions and each element's atoms, are 2.33 for Ca, −2.13 for Te and −2.37 for Se."]}, "run_times": {"this_property": ["r²SCAN+rVV10 finite-difference Γ-point phonons with their ground state (12 atoms, 60 k-points): 63 s on 16 vCPUs (AMD EPYC).", "r²SCAN DFPT permittivity and Born charges with their ground state (12 atoms, 60 k-points, further k-points of its own for the field's response): 29 s on 16 vCPUs (AMD EPYC).", "Together these used 25 vCPU-minutes."]}}